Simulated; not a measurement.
{"formula": "CaLaAu", "space_group": "P-62m", "property": "relaxed structure and formation energy", "method": {"name": "r²SCAN", "program": "our DFT code", "known_error": "On alloys and other crystals with few anions or none in our tests, it missed measured formation enthalpies by 0.05 eV per atom and volumes by 1.5% on average. Its competing phases and elements may have used any of our builds. Put on one zero, their energies agreed within 0.13 meV per atom in nine of ten, but about one magnetic run in fifty ended in another state."}, "notes": ["A learned potential took the relaxation's first steps, and DFT finished it. No distortion of lower symmetry was looked for, except any that an order of spins or orbitals brings, so the crystal may be unstable against one.", "The values with spin–orbit coupling rest on a further run, with no atom moved and the spins started along c. All the others leave it out. In our tests on six compounds, our DFT code and VASP differed by 0.01 eV per atom on average in the coupling's effect on the formation energy.", "The hull is built from a list of measured and predicted phases of these elements, in the same method. Most of those were relaxed by a learned potential and then loosely by DFT, which in a few left the potential's cell as it was.", "In our tests the cohesive energies of 22 transition metals missed by 0.4 eV per atom on average, and a compound carries its elements' errors in proportion.", "The states at the Fermi level are averaged over about 0.1 eV.", "A label such as Au1 counts that element's sites, in the structure's order.", "The formation energy is relative to fcc Ca, double hcp La and fcc Au.", "Our list of phases has no other structure of this formula, so none was compared."], "caution": "Some of these results are doubtful; see the notes after them.", "structure": {"cell": {"a": 7.778, "c": 5.058}, "sites": [["Ca", "3f", 0.259, 0, 0], ["La", "3g", 0.5962, 0, 0.5], ["Au", "1b", 0, 0, 0.5], ["Au", "2c", "1/3", "2/3", 0]], "relaxed_in": "r²SCAN", "before_relaxation": {"source": "a guess, made by putting other elements into another crystal's structure, and relaxing or resizing it with learned potentials", "space_group": "P-62m", "cell": {"a": 8.034, "c": 4.651}, "sites": [["Ca", "3f", 0.2582, 0, 0], ["La", "3g", 0.594, 0, 0.5], ["Au", "1b", 0, 0, 0.5], ["Au", "2c", "1/3", "2/3", 0]]}}, "values": {"formation_energy_eV_per_atom": -0.569, "energy_above_hull_meV_per_atom": 71, "cohesive_energy_eV_per_atom": 3.71, "band_gap_eV": 0.0, "states_at_fermi_level_per_eV_per_atom": 1.04, "unenhanced_sommerfeld_coefficient_mJ_per_K2_per_mol_of_atoms": 2.45, "density_g_per_cm3": 7.07, "volume_Å3_per_atom": 29.44, "magnetic_order": "ferromagnetic", "kind_of_order_is_decided_in_this_method": false, "net_moment_μB_per_formula_unit": 0.23, "formation_energy_with_spin_orbit_eV_per_atom": -0.595, "band_gap_with_spin_orbit_eV": 0.0, "dimensions_of_bonding": 3, "is_polar": false, "nearest_neighbours_Å": {"Ca–Au": 2.93, "La–Au": 3.14}, "neighbours": {"Ca": "4 Au (2 at 2.93 and 2 at 3.23 Å), 2 Ca at 3.49 Å and 6 La (2 at 3.64 and 4 at 3.74 Å) [distorted cuboctahedron]", "La": "5 Au (1 at 3.14 and 4 at 3.46 Å) and 6 Ca (2 at 3.64 and 4 at 3.74 Å)", "Au1": "3 La at 3.14 Å and 6 Ca at 3.23 Å", "Au2": "3 Ca at 2.93 Å and 6 La at 3.46 Å"}, "lowest_mixture_of_other_formulas": [{"formula": "Ca5Au2", "space_group": "C2/c", "share_of_atoms": 0.467, "formation_energy_eV_per_atom": -0.573, "structure_is_from": "the Materials Project"}, {"formula": "La2Au", "space_group": "Pnma", "share_of_atoms": 0.4, "formation_energy_eV_per_atom": -0.632, "structure_is_from": "the Materials Project"}, {"formula": "LaAu", "space_group": "Cmcm", "share_of_atoms": 0.133, "formation_energy_eV_per_atom": -0.9, "structure_is_from": "the Materials Project"}], "energy_above_that_mixture_meV_per_atom": 71}, "notes_on_the_results": {"notes": ["Its moments are too faint for the states to be ranked, so the kind of order isn't decided.", "DFT often gives a metal weak moments that the real one lacks, so this one's may not be real.", "Its states at the Fermi level have no value with spin–orbit coupling, since the ground state and the further runs with it and without it don't all have the same net moment, which may or may not be the coupling's doing.", "The moments vanish in a run with spin–orbit coupling, so the magnetic order that is given may exist only without it."]}, "run_times": {"relaxation_and_ground_state": ["The learned potential PET-MAD, first guess at the structure, which DFT may not use (9 atoms): 6 s on 4 vCPUs (AMD EPYC).", "Our DFT code, r²SCAN single point, 10 runs (9 atoms): from 10 s (175 k-points, light settings) to 57 s (175 k-points, spin-polarised, light settings) on 4 vCPUs (AMD EPYC), summing to 5.8 min.", "Our DFT code, r²SCAN single point, 5 runs (spin-polarised): from 33 s (9 atoms, 490 k-points) to 3.0 min (18 atoms, 100 k-points, light settings) on 16 vCPUs, summing to 9.3 min.", "Our DFT code, r²SCAN relaxation, 2 runs (9 atoms, 200 k-points, spin-polarised): 20 s (2 steps) and 51 s (6 steps) on 16 vCPUs (AMD EPYC).", "Our DFT code, r²SCAN single point with band energies (9 atoms, 490 k-points, bands at 104 k-points, spin-polarised): 52 s on 16 vCPUs (AMD EPYC).", "Our DFT code, r²SCAN single point with density of states, 2 runs (9 atoms, 96 k-points, 768-point k-mesh for the density of states, spin-polarised): 22 to 31 s each on 16 vCPUs (AMD EPYC).", "Our DFT code, r²SCAN+SOC single point with density of states (9 atoms, 96 k-points, 768-point k-mesh for the density of states): 70 s on 16 vCPUs (AMD EPYC).", "Together these used 4.0 vCPU-hours."]}}